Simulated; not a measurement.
{"formula": "Cs2TlCl3", "space_group": "R-3c", "property": "Bader charges", "method": {"name": "r²SCAN+rVV10, with Bader's analysis of the density", "program": "our DFT code", "known_error": "In our tests on over 100 crystals, our DFT code's and VASP's mean charges of an element differed by 0.01 e in the median, and by about 0.3 e at most, in perchlorates, where our DFT code's match a calculation with all the electrons."}, "notes": ["A Bader charge is not an oxidation state: in a salt it's usually smaller, and in an alloy it also counts how the atoms share the space.", "Our own script averages the atoms' charges, and gives any maximum of the density on a bond between two like atoms of a non-metal or metalloid to those atoms.", "The values leave out spin–orbit coupling.", "The remaining notes are on the crystal's structure and ground state.", "Without spin–orbit coupling, the gap in r²SCAN+rVV10 of a halide of Tl or Pb is typically about 10% too narrow.", "With spin–orbit coupling a gap in r²SCAN+rVV10 is usually too narrow, so it needn't be nearer the real one than the gap without."], "values": {"mean_charges_e": {"Cs": 0.85, "Tl": 0.73, "Cl": -0.81}, "mean_basin_volumes_Å3": {"Cs": 37.7, "Tl": 34.4, "Cl": 37.0}}, "structure": {"cell": {"a": 7.936, "c": 24.843}, "sites": [["Cs", "12c", 0, 0, 0.1715], ["Tl", "6b", 0, 0, 0], ["Cl", "18e", 0.3614, 0, 0.25]], "relaxed_in": "r²SCAN+rVV10", "starting_structure": "a calculated one from the Alexandria database"}, "ground_state": {"method": "r²SCAN+rVV10", "program": "our DFT code", "energy_above_hull_meV_per_atom": 70, "magnetic_order": "none"}, "notes_on_the_results": {"notes": ["The basins leave out 2% of the cell, where the density is under 0.001 electrons per bohr³."]}, "run_times": {"this_property": ["Our DFT code, r²SCAN+rVV10 single point with Bader charges (12 atoms, 108 k-points): 56 s on 4 vCPUs (Intel Xeon)."]}}